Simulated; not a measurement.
{"formula": "Sr3CrN3", "space_group": "P6_3/m", "property": "surface energy and work function", "of": {"face": "(1 0 -1 0)", "termination": "Sr, with N at 0.27 Å and Sr at 1.29 Å beneath it as cut"}, "method": {"name": "r²SCAN on a slab", "program": "dft", "known_error": "In our r²SCAN tests, work functions were 0.2 eV too low on average and up to 0.7 (37 faces of 16 crystals), and five elements' mean surface energies within 21% of measurement; compounds' are untested."}, "notes": ["The surface stress is rough: in our test on one face of a metal, it went from 0.8 to 1.9 N/m with the mesh and the thickness.", "The cut breaks 14.8 Sr–N (2.71 to 2.94 Å) bonds per nm², for the two new faces together.", "The slab is bare and stoichiometric. A learned potential (PET-OMat) chose its cut and starting positions, from which r²SCAN relaxed it. A reconstruction may have been missed, and no other thickness was tried."], "caution": "The crystal's structure or ground state is in some doubt; see the notes after the results.", "structure": {"cell": {"a": 7.787, "c": 5.211}, "sites": [["Sr", "6h", 0.3569, 0.0832, 0.25], ["Cr", "2c", "1/3", "2/3", 0.25], ["N", "6h", 0.1224, 0.684, 0.25]], "relaxed_in": "r²SCAN", "starting_structure": "a calculated one from the Materials Project", "slab": {"atoms": 28, "thickness_A": 13.5, "surface_cell": {"a": 5.21, "b": 7.79, "gamma": 90.0}}}, "values": {"surface_energy_J_per_m2": 0.84, "work_function_eV": 2.61, "tensile_surface_stress_averaged_over_directions_N_per_m": 1.1, "outer_atoms_move_out_from_slab_middle_A": {"Sr": 0.01}}, "ground_state": {"method": "r²SCAN", "program": "dft", "energy_above_hull_meV_per_atom": 0, "magnetic_order": "none"}, "notes_on_the_results": {"notes": ["The remaining notes are on the crystal's structure and ground state.", "The ground state's bands, in r²SCAN, touch or overlap only slightly, and that functional can close a real gap."]}, "run_times": {"this_property": ["The learned potential PET-OMat, first guess at the structure, which DFT may not use (14 atoms): 8 s on 4 vCPUs (Intel Xeon).", "The learned potential PET-OMat, screening and relaxations of candidate slabs, 3 runs (at most 112 atoms): from 49 s (1 face) to 9.1 min (13 faces) on 16 vCPUs (AMD EPYC), summing to 11 min.", "r²SCAN relaxation in a fixed cell, 3 runs (cell with vacuum): from 21 s (42 atoms, 25 k-points, 4 steps) to 61 s (42 atoms, 20 k-points, 6 steps) on 16 vCPUs (AMD EPYC), summing to 1.8 min.", "r²SCAN single point, 5 runs: from 11 s (14 atoms, 637 k-points) to 67 s (42 atoms, 42 k-points, cell with vacuum) on 16 vCPUs (AMD EPYC), summing to 2.6 min.", "r²SCAN single point (14 atoms, 672 k-points): 73 s on 4 vCPUs (AMD EPYC 9R45).", "r²SCAN single point with band energies (42 atoms, 49 k-points, bands at 8 k-points, cell with vacuum): 30 s on 16 vCPUs (AMD EPYC).", "Together these used 4.5 vCPU-hours.", "These runs were for 3 cuts of its faces together."]}}